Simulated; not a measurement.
{"material": "amorphous Ge₇₂La₅Te₂₃ oxide", "nominal_atomic_percent": {"Ge": 24.2, "La": 1.68, "O": 66.39, "Te": 7.73}, "how_its_cells_were_made": "The learned potential PET-MAD-S 1.6 cooled 6 melts of about 100 atoms (starting temperature 3100 to 3600 K) at 67 to 78 K/ps, with its pressure corrected to DFT's, to 45% of their starting temperature, and then to 300 K in a few ps. VASP, in r²SCAN+rVV10 without spin, then relaxed each glass's atoms and volume at 0 K. Springs kept the hot anions from pairing. So fast a quench leaves more disorder than a real glass has, and the composition may really crystallise or unmix.", "cell": "Number 6 of 6. One cell's values scatter about the glass's.", "atoms_in_the_cell": {"Ge": 24, "La": 2, "O": 65, "Te": 7}, "structure": {"method": "A learned potential's quench, last relaxed in r²SCAN+rVV10 by our DFT code.", "cubic_cell_side_angstrom": 11.182, "positions_angstrom": {"Ge": [[10.8, 3.28, 7.97], [3.4, 5.95, 4.19], [1.93, 3.53, 11.08], [8.86, 1.47, 6.09], [10.0, 9.97, 5.35], [5.13, 1.37, 10.26], [7.2, 10.0, 3.34], [4.1, 9.93, 0.06], [0.5, 6.21, 6.01], [8.35, 8.3, 7.46], [6.32, 1.78, 2.0], [3.38, 7.52, 1.52], [6.3, 6.38, 5.9], [7.45, 0.05, 8.47], [0.55, 1.4, 1.78], [9.02, 5.61, 4.27], [1.89, 0.69, 7.16], [9.86, 6.06, 9.49], [3.48, 3.22, 2.39], [1.6, 10.65, 4.15], [0.88, 6.37, 0.19], [9.01, 2.76, 3.12], [6.01, 6.38, 0.26], [8.62, 5.04, 1.2]], "La": [[0.91, 3.1, 4.9], [1.75, 8.71, 8.65]], "O": [[3.23, 1.5, 8.04], [7.47, 5.38, 5.1], [7.03, 7.7, 10.82], [7.55, 0.53, 6.8], [9.76, 4.02, 4.19], [3.93, 8.94, 9.81], [1.89, 2.67, 2.81], [4.67, 1.93, 2.63], [8.27, 1.84, 4.53], [5.02, 6.04, 10.03], [9.46, 3.56, 1.51], [0.91, 7.56, 6.89], [5.67, 9.82, 0.81], [10.23, 6.62, 5.03], [3.8, 0.46, 10.94], [7.27, 3.08, 2.65], [5.03, 6.93, 1.58], [4.72, 2.96, 9.67], [0.75, 4.67, 0.55], [4.08, 4.55, 3.38], [0.29, 6.79, 9.74], [9.36, 2.81, 7.05], [1.41, 1.92, 0.34], [8.64, 6.09, 2.63], [2.71, 7.07, 3.06], [8.55, 9.89, 4.43], [0.85, 10.97, 8.25], [1.37, 11.17, 2.5], [4.87, 0.53, 5.4], [9.39, 6.04, 11.17], [10.91, 2.18, 9.47], [3.14, 9.23, 1.36], [10.26, 0.41, 5.93], [3.12, 9.77, 4.21], [2.59, 6.75, 0.14], [1.9, 5.49, 5.03], [5.79, 5.81, 7.47], [0.28, 9.53, 4.5], [7.2, 0.35, 2.48], [4.78, 6.68, 5.02], [10.58, 1.8, 3.1], [7.84, 8.95, 2.04], [2.93, 10.32, 6.9], [5.84, 0.26, 9.09], [3.39, 2.95, 5.48], [1.67, 0.78, 5.31], [7.62, 9.47, 8.56], [0.91, 9.44, 10.88], [7.12, 7.92, 6.25], [0.2, 7.35, 1.47], [10.01, 4.42, 9.06], [2.1, 3.78, 9.38], [5.73, 9.5, 4.05], [6.35, 1.74, 0.26], [9.5, 8.87, 11.08], [10.48, 0.55, 0.67], [3.46, 3.8, 0.75], [5.48, 2.74, 7.18], [0.16, 4.64, 6.74], [9.77, 9.04, 6.81], [6.94, 4.98, 0.65], [3.39, 7.07, 7.96], [0.95, 2.34, 7.13], [8.81, 6.89, 8.36], [8.62, 0.84, 9.49]], "Te": [[10.92, 9.2, 1.11], [3.66, 3.34, 8.14], [7.51, 9.45, 0.23], [5.17, 2.43, 5.37], [5.07, 7.32, 8.61], [10.53, 0.41, 9.84], [4.41, 9.89, 5.6]]}}, "density": {"method": "The volume that VASP's r²SCAN+rVV10 gave after the learned potential's quench.", "known_error": "It was 4% from the measured density (root mean square) in 45 oxide glasses and dense films.", "g_per_cm3": 4.7}, "thermal_conductivity": {"method": "Calculated by the harmonic theory of Allen and Feldman, in r²SCAN+rVV10 without spin, by our plane-wave PAW DFT code. That relaxed the cell's atoms again at its volume, to 0.003 eV/Å, and found its force constants by perturbation theory, at 500 eV and Γ. They were interpolated to 4×4×4 wavevectors, with the long-ranged forces of the Born charges. A mode's diffusivity sums its couplings to the others by the heat flux, and we gave that sum's delta function a Gaussian's standard deviation of 1 meV, which is four spacings of the lower half of the modes. The modes have Bose–Einstein statistics, and the structure is frozen at every temperature. Anharmonicity, the long free paths of sound waves, any electrons' heat and a film's interfaces are left out.", "known_error": "It usually reads low, and it failed its check on films. For about 55 bulk oxide glasses at room temperature, it gave a median 0.8 of the measured value, and 0.65 to 1.1 for eight in ten. About a quarter of those were measured as diffusivities, which we multiplied by our own heat capacities. For 19 oxide and nitride films the median was 0.8 too, but that range was 0.5 to 1.6, and it predicted the changes between one laboratory's films no better than assuming none. In–Zn and In–Ga–Zn oxides read 0.45 to 0.75, and no oxide of Hf or Zr could be checked. Other temperatures are nearly unchecked, and the cold values can be much lower still, as Si₃N₄'s was at 100 K.", "at_300_k_w_per_m_k": 0.62, "along_x_y_and_z_at_300_k_w_per_m_k": [0.66, 0.531, 0.67], "by_temperature_w_per_m_k": {"100 K": 0.382, "150 K": 0.485, "200 K": 0.548, "250 K": 0.59, "300 K": 0.62, "400 K": 0.66, "500 K": 0.683, "600 K": 0.698}}, "dielectric_response": {"method": "Perturbation theory in r²SCAN+rVV10 by our DFT code, on a shifted 2×2×2 mesh, with the ions' part from the harmonic modes at Γ. One soft mode can dominate that part in a cell.", "known_error": "These weren't themselves checked against measurements. In 356 oxide cells both constants were a median 2% above those of a method in VASP, whose static constant erred by about 25% against measured oxides. That one was 1.6 to 1.8 times too high for five of nine films with much La or Zr, and only 0.4 to 0.6 of the four highest measured constants, those of Nb₂O₅, SrTa₂O₆, LaLuO₃ and a bismuth borate.", "electronic_dielectric_constant": 3.37, "static_dielectric_constant": 9.25, "mean_born_charges_e": {"Ge": 3.57, "La": 4.14, "O": -1.86, "Te": 3.86}}, "run_times": ["r²SCAN+rVV10 relaxation, perturbation theory with a field and Allen–Feldman sums in our DFT code (98 atoms): 639 s on 16 vCPUs (AMD EPYC)."]}